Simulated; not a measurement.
{"series": "Binding of C₃H₃N₂⁻, to give Cu(I) with n × pyrazole, at a net charge of +1 − n", "what_changes": "the number of ligands, n", "about": "These values are gathered from the members' own records, and the series may have further members that aren't given here. A pair of members is compared in the methods that have both. The methods disagree on it if two put it in opposite orders, each by more than any stated margin, and it's otherwise too close to tell if one is within that margin. Signs are counted likewise. A percentage is null where the mean size is within the margin. Agreement between methods doesn't show that they're right.", "quantities": [{"quantity": "log₁₀ K of binding, with 12 outer waters", "methods_and_checks": ["Single points in def2-TZVPD and SMD water, with any CCSD(T) in a local approximation (DLPNO) and near its basis limit, on B3LYP-D4's structures and vibrations of the lowest forms that a learned potential proposed, at 25 °C. Any CCSD(T) has ωB97M-V's outer waters. All methods share their arrangements, which scatter by about 6 kJ/mol a solute, so small differences between members may be chance. Against 553 binding constants that were measured, or follow from measured constants, ωB97M-V's values with 12 outer waters were 2.5 powers of ten off on average (50% of their mean size), with a mean error of +1.8. The other methods' average misses were: PBE0-D3(BJ) 3.3, r²SCAN-D4 2.9, CCSD(T) 2.5 (on 131). Between like-charged cases that differ only in the ion or the ligand, the 2741 changes were off by 67% of their measured mean size, and 92% of the 1754 of a power of ten or more had the right sign. Within one oxidation state, the 2708 changes were off by 67% of their measured mean size, and 92% of the 1736 of a power of ten or more had the right sign. The check of ωB97M-V, whose marks were 2 powers of ten, 50% and 85%, was missed."], "members": [{"member": "n = 1", "note": "[Cu(H₂O)₄]⁺ + C₃H₃N₂⁻ ⇌ [Cu(C₃H₄N₂)(OH)] + 3 H₂O.", "ωB97M-V": 10.3, "PBE0-D3(BJ)": 11.6, "r²SCAN-D4": 11.7, "CCSD(T)": 14.9}, {"member": "n = 2", "note": "[Cu(C₃H₄N₂)(OH)] + C₃H₃N₂⁻ ⇌ [Cu(C₃H₃N₂)₂]⁻ + H₂O.", "ωB97M-V": 5.5, "PBE0-D3(BJ)": 5.7, "r²SCAN-D4": 5.4, "CCSD(T)": 6.2}], "agreement": {"margin": 0.5, "all methods": {"on_each_member's_sign": {"agree": 2, "disagree": 0}, "on_each_pair's_order": {"agree": 1, "disagree": 0}}, "PBE0-D3(BJ) against ωB97M-V": {"on_each_member's_sign": {"agree": 2, "disagree": 0}, "on_each_pair's_order": {"agree": 1, "disagree": 0}, "mean_difference": 0.75, "mean_absolute_difference_as_percent_of_the_mean_size": 9.5, "mean_absolute_difference_in_changes_between_members_as_percent_of_their_mean_size": 22.9}, "r²SCAN-D4 against ωB97M-V": {"on_each_member's_sign": {"agree": 2, "disagree": 0}, "on_each_pair's_order": {"agree": 1, "disagree": 0}, "mean_difference": 0.65, "mean_absolute_difference_as_percent_of_the_mean_size": 9.5, "mean_absolute_difference_in_changes_between_members_as_percent_of_their_mean_size": 31.2}, "CCSD(T) against ωB97M-V": {"on_each_member's_sign": {"agree": 2, "disagree": 0}, "on_each_pair's_order": {"agree": 1, "disagree": 0}, "mean_difference": 2.65, "mean_absolute_difference_as_percent_of_the_mean_size": 33.5, "mean_absolute_difference_in_changes_between_members_as_percent_of_their_mean_size": 81.2}}}, {"quantity": "log₁₀ K of binding, with no outer waters", "methods_and_checks": ["Single points in def2-TZVPD and SMD water, with any CCSD(T) in a local approximation (DLPNO) and near its basis limit, on B3LYP-D4's structures and vibrations of the lowest forms that a learned potential proposed, at 25 °C. Each species' form was chosen by ωB97M-V, allowing for outer waters, and so needn't be its lowest without them, or in another method. Against 553 binding constants that were measured, or follow from measured constants, ωB97M-V's values with no outer waters were 9.3 powers of ten off on average (185% of their mean size), with a mean error of +9.3. The other methods' average misses were: PBE0-D3(BJ) 10.0, r²SCAN-D4 10.1, LC-ωPBE-D3(BJ) 10.4, CCSD(T) 9.1 (on 188). Between like-charged cases that differ only in the ion or the ligand, the 2741 changes were off by 121% of their measured mean size, and 93% of the 1754 of a power of ten or more had the right sign. Within one oxidation state, the 2708 changes were off by 120% of their measured mean size, and 93% of the 1736 of a power of ten or more had the right sign. The check of ωB97M-V, whose marks were 2 powers of ten, 50% and 85%, was missed."], "members": [{"member": "n = 1", "note": "[Cu(H₂O)₄]⁺ + C₃H₃N₂⁻ ⇌ [Cu(C₃H₄N₂)(OH)] + 3 H₂O.", "ωB97M-V": 18.3, "PBE0-D3(BJ)": 20.5, "r²SCAN-D4": 22.0, "LC-ωPBE-D3(BJ)": 22.4, "CCSD(T)": 22.9}, {"member": "n = 2", "note": "[Cu(C₃H₄N₂)(OH)] + C₃H₃N₂⁻ ⇌ [Cu(C₃H₃N₂)₂]⁻ + H₂O.", "ωB97M-V": 8.7, "PBE0-D3(BJ)": 9.1, "r²SCAN-D4": 8.8, "LC-ωPBE-D3(BJ)": 8.6, "CCSD(T)": 9.4}], "agreement": {"margin": 0.5, "all methods": {"on_each_member's_sign": {"agree": 2, "disagree": 0}, "on_each_pair's_order": {"agree": 1, "disagree": 0}}, "PBE0-D3(BJ) against ωB97M-V": {"on_each_member's_sign": {"agree": 2, "disagree": 0}, "on_each_pair's_order": {"agree": 1, "disagree": 0}, "mean_difference": 1.3, "mean_absolute_difference_as_percent_of_the_mean_size": 9.6, "mean_absolute_difference_in_changes_between_members_as_percent_of_their_mean_size": 18.7}, "r²SCAN-D4 against ωB97M-V": {"on_each_member's_sign": {"agree": 2, "disagree": 0}, "on_each_pair's_order": {"agree": 1, "disagree": 0}, "mean_difference": 1.9, "mean_absolute_difference_as_percent_of_the_mean_size": 14.1, "mean_absolute_difference_in_changes_between_members_as_percent_of_their_mean_size": 37.5}, "LC-ωPBE-D3(BJ) against ωB97M-V": {"on_each_member's_sign": {"agree": 2, "disagree": 0}, "on_each_pair's_order": {"agree": 1, "disagree": 0}, "mean_difference": 2.0, "mean_absolute_difference_as_percent_of_the_mean_size": 15.6, "mean_absolute_difference_in_changes_between_members_as_percent_of_their_mean_size": 43.7}, "CCSD(T) against ωB97M-V": {"on_each_member's_sign": {"agree": 2, "disagree": 0}, "on_each_pair's_order": {"agree": 1, "disagree": 0}, "mean_difference": 2.65, "mean_absolute_difference_as_percent_of_the_mean_size": 19.6, "mean_absolute_difference_in_changes_between_members_as_percent_of_their_mean_size": 40.6}}}, {"quantity": "the product's shortest bond from the centre to that ligand, in Å", "methods_and_checks": ["B3LYP-D4 in C-PCM water, with no outer waters. Each species' form was chosen by ωB97M-V, allowing for outer waters, and so needn't be its lowest without them, or in another method."], "members": [{"member": "n = 1", "note": "In [Cu(C₃H₄N₂)(OH)].", "B3LYP-D4": 1.887}, {"member": "n = 2", "note": "In [Cu(C₃H₃N₂)₂]⁻.", "B3LYP-D4": 1.877}]}]}